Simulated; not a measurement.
{"formula": "ZrOSe", "space_group": "P2_13", "property": "effective masses", "method": {"name": "r²SCAN without spin–orbit coupling or phonons, as the bare bands' conductivity masses, averaged over each edge's carriers at 300 K", "program": "The DFT code and BoltzTraP2 26.3.1", "known_error": "In our tests against HSE06 with spin–orbit coupling, r²SCAN's mean masses were 8% off for the electrons of 12 semiconductors and 13% off for the holes of nine, which were mostly too light."}, "notes": ["The distance to the next band is the least at one k-point, among the states within 0.1 eV of the edge.", "Spin–orbit coupling splits a degenerate valence top, and in our tests on nine cubic crystals made the holes' density-of-states mass 1.8 times lighter.", "Coordinates of k are in the reciprocal axes of the conventional cell.", "The remaining notes are on the crystal's structure and ground state.", "The gap in r²SCAN is typically 20 to 30% too narrow, by our tests."], "values": {"electron_mass_mₑ": 1.1, "electron_density_of_states_mass_mₑ": 3.9, "effective_density_of_conduction_states_at_300_K_per_cm3": 1.9e+20, "conduction_bottom_at": "near k = (0.37, 0.37, 0.37)", "distance_to_the_next_conduction_band_eV": 0.0, "hole_mass_mₑ": 1.0, "hole_density_of_states_mass_mₑ": 2.0, "effective_density_of_valence_states_at_300_K_per_cm3": 7.3e+19, "valence_top_at": "Γ", "distance_to_the_next_valence_band_eV": 0.0}, "structure": {"cell": {"a": 5.845}, "sites": [["Zr", "4a", 0.0779, 0.0779, 0.0779], ["O", "4a", 0.6504, 0.6504, 0.6504], ["Se", "4a", 0.3413, 0.3413, 0.3413]], "relaxed_in": "r²SCAN", "starting_structure": "a calculated one from the Materials Project"}, "ground_state": {"method": "r²SCAN", "program": "dft", "energy_above_hull_meV_per_atom": 34, "magnetic_order": "none"}, "notes_on_the_results": {"notes": ["Three bands meet at the valence top.", "The remaining notes are on the crystal's structure and ground state.", "An estimate puts this formula's other structure higher. It rests on a stored DFT result in the DFT code's r²SCAN+rVV10, shifted by a fit to the scale of the DFT code's r²SCAN. Only the shift depends on a structure that a learned potential relaxed."]}, "run_times": {"this_property": ["r²SCAN single point with band energies, 2 runs (12 atoms, 54 k-points): 6 s (bands at 1 k-point) and 11 s (bands at 22 k-points) on 4 vCPUs (AMD EPYC).", "r²SCAN single point with band energies, 5 runs (12 atoms, 54 k-points): from 14 s (bands at 139 k-points) to 21 s (bands at 320 k-points) on 16 vCPUs (AMD EPYC), summing to 85 s.", "BoltzTraP2, band interpolation and Boltzmann transport (12 atoms, 7 bands, 463 irreducible k-points): 11 s on 4 vCPUs (AMD EPYC).", "Together these used 25 vCPU-minutes."]}}